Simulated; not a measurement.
{"formula": "K2HgPaI6", "space_group": "R3", "property": "magnetic ground state among collinear orders", "method": {"name": "r²SCAN+rVV10", "program": "dft", "known_error": "On compounds of Ce, Yb and the actinides in our tests, it told rightly whether a magnet has a net moment or is an antiferromagnet in 29 of 41, and gave moments to 30 of 43 that have no magnetic order. Its competing phases and elements may have used any of our builds. Put on one zero, their energies agreed within 0.13 meV per atom in nine of ten, but about one magnetic run in fifty ended in another state."}, "notes": ["The moments are spins alone, and a site's is that within a sphere whose radius is about 0.4 of its atom's shortest bond.", "The values with spin–orbit coupling rest on a further run, with no atom moved and the spins started along c. All the others leave it out.", "Few compounds of Pa have been made, so a missing competing phase is likelier than usual.", "A partly filled 5f shell has several states in r²SCAN, and a calculation can end in one that is up to 0.1 eV per atom above the lowest, with another gap and another ranking of the magnetic orders.", "The moments on protactinium are the spins alone, without the orbital moment, which opposes the spin and is usually as large or larger. The real moments on protactinium, and their order, may be quite different, or they may vanish.", "r²SCAN puts the filled 5f levels of protactinium too high and the empty ones too low, so the real gap may be much wider than r²SCAN's, as it was by 1.5 to 2 eV in our tests of three dioxides.", "With spin–orbit coupling a gap in r²SCAN+rVV10 is usually too narrow, so it needn't be nearer the real one than the gap without."], "caution": "Some of these results are doubtful; see the notes after them.", "values": {"magnetic_order": "ferromagnetic", "kind_of_order_is_decided_in_this_method": false, "net_moment_μB_per_formula_unit": 1.0, "magnetisation_T": 0.024, "site_moments_μB": {"Pa": 1.04}, "with_spin_orbit": {"sizes_of_spin_moments_μB": {"Pa": 0.96}, "net_spin_moment_μB_per_formula_unit": 0.94}, "without_it_on_the_same_k_points": {"sizes_of_spin_moments_μB": {"Pa": 1.04}, "net_spin_moment_μB_per_formula_unit": 1.0}, "list_of_orders": [{"order": "spins opposed in none of the Pa–Pa pairs at 8.27 Å and all at 9.46 Å", "energy_meV_per_magnetic_atom": -0.1}, {"order": "spins opposed in 2/3 of the Pa–Pa pairs at 8.27 Å and 1/3 at 9.46 Å", "energy_meV_per_magnetic_atom": -0.1}, {"order": "spins opposed in 2/3 of the Pa–Pa pairs at 8.27 Å and 2/3 at 9.46 Å", "energy_meV_per_magnetic_atom": 0.0}, {"order": "parallel spins", "energy_meV_per_magnetic_atom": 0}]}, "structure": {"cell": {"a": 8.271, "c": 24.49}, "sites": [["K", "3a", 0, 0, 0], ["K", "3a", 0, 0, 0.4768], ["Hg", "3a", 0, 0, 0.1522], ["Pa", "3a", 0, 0, 0.6514], ["I", "9b", 0.0254, 0.7141, 0.5792], ["I", "9b", 0.0571, 0.3531, 0.3908]], "relaxed_in": "r²SCAN+rVV10", "starting_structure": "a calculated one from the Alexandria database"}, "ground_state": {"method": "r²SCAN+rVV10", "program": "dft", "energy_above_hull_meV_per_atom": 96}, "notes_on_the_results": {"notes": ["By their coarse meshes of k-points, the list's energies can be several meV off.", "The magnetic order is undecided, since the lowest states are too close to rank with confidence. One of them has opposed spins and no net moment, and the values are for another. The spins lie 8.3 Å or more apart and hardly couple, so they would be paramagnetic at all but the lowest temperatures.", "No state is clearly lower than this one, of those found from five collinear starts. The list's distances and energies, per Pa, are from rougher runs with fewer k-points, on the structure relaxed from parallel spins. With the full k-points, and relaxed only where that promised a gain, the best other state lies 0.1 meV per Pa lower. That is so slight that parallel spins are shown by convention. The list leaves out the state without moments, which lies at +620."]}}